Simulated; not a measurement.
{"fragment": "Ti(C2H5)CpCl2", "formula": "TiC7H10Cl2", "abbreviations": {"Cp": "cyclopentadienyl, C5H5"}, "face": "γ-TiAl(110)", "about": "Part of a network of reactions for the thermal atomic layer deposition of TiAl on itself. The slab was cut from the crystal at rev-vdW-DF2's lattice (a = 2.808, c = 4.064 Å), and is 8.4 Å thick, with its lowest 57% of atoms held and Al outermost. Its indices are those of the usual four-atom cell, whose a is √2 times that one. In rev-vdW-DF2 it had the lowest surface energy, by only 1 to 3%, of 8 endings of 5 low-index faces that aren't polar, each in its smallest cell, at chemical potentials midway between those of the film's equilibria with its two neighbouring solids. In rev-vdW-DF2's tests of this slab with Cl, CO and an adatom, a finer k-mesh than the energies' moved an energy of adsorption by up to 0.02 eV (1.3%), a wider cell (where the site was the same) by 0.02 eV (1.4%), and more held layers by 0.09 eV (6.0%), where the percentages are of those energies' mean size. The film is taken to be this form of the crystal, though it may grow in another, or be amorphous. The clean slab has no moment in rev-vdW-DF2, but r²SCAN+rVV10 has a magnetic state that is 5 meV an atom lower, which isn't used.", "method": "Plane-wave PAW DFT. rev-vdW-DF2 made the structures and vibrations, from starts that learned potentials proposed, and r²SCAN+rVV10, optB88-vdW and RPBE are single points on those structures. optB88-vdW is close kin to rev-vdW-DF2, so their agreement shows little, and RPBE has no dispersion, so it binds large fragments too weakly. A star marks what is adsorbed. Each fragment is alone in its cell on a clean face, where a film that grows is crowded and rough. Energies are electronic, with no zero-point energy unless they say so. The slab is Al64Ti48, with its lowest 64 atoms held, in a cell of 1.83 nm² by 27.5 Å, with a dipole correction. Its k-mesh is 2×2 shifted for structures and 2×2 shifted for energies, which are extrapolated from a Gaussian smearing of 0.2 eV. Each energy had a search for lower electronic states. rev-vdW-DF2's also tested for a magnet, and the other methods have spin only where it found one. Free molecules and solids were relaxed in rev-vdW-DF2 too, in cells and meshes of their own, and each method has one cutoff for them and the slab. Atoms count as bonded within 1.22 times the sum of their covalent radii plus 0.1 Å, and hollows of different stacking aren't told apart. Wavenumbers are with the slab held still, so by the reduced mass the stretch of a bond to one of its atoms is too low, by up to about half where that atom is much the lighter.", "search": "The learned potential PET-MAD relaxed 112 starts, which were made by docking it at random sites. It then tried 96 changes to the lowest. Another learned potential relaxed 144 more starts. DFT relaxed 6 of the proposed structures. Its state came from none of those searches' starts, but from a second search or a saddle's descent.", "known_errors": ["Against 9 binding energies of H, O and small molecules on Ru, Rh and Ir, derived from measurements, the mean absolute error was 0.33 eV (29% of the mean size) in rev-vdW-DF2, 0.49 (43%) in r²SCAN+rVV10, 0.33 (29%) in optB88-vdW and 0.29 (25%) in RPBE. In rev-vdW-DF2, all of them were too strong. RPBE's error is mostly that of NH₃ and two alkanes, which it binds too weakly or not at all. In rev-vdW-DF2, 7 differences between them of over 0.2 eV (0.61 on average) were 25% off, and 100% had the right sign. So rev-vdW-DF2 missed our pass mark (0.2 eV and 25%, with differences under 50% off and 85% right in sign). Trends between faces are barely tested. No measured case had a halogen, a precursor or a large ligand, or was on Mo or a compound.", "In all 26 whole reactions that were checked against tabulated enthalpies (of metal halides, carbonyls and RuO₄), all four methods put the way from the gaseous precursor to the film too far uphill, by a mean 1.6 to 1.9 eV a molecule (47% to 57% of the mean size). Their spread doesn't show this error, and how it's shared among the steps is unknown.", "A random 75 early fragments were searched again, about three times as hard and from another seed. In rev-vdW-DF2 that found a state over 0.1 eV lower (3% of a mean formation energy) in 6 of them, by at most 0.8 eV. The larger ones among them had had about 50 to 65 starts on PET-MAD, where later ones have 112."], "first_starts_that_became_something_else_on_PET-MAD": {"Ti(C2H5)CpCl* + Cl*": 28, "Ti(cyclo[CCHCHCHCH])(C2H5)Cl2* + H*": 4, "TiCpCl2* + C2H5*": 2, "TiCpCl* + C2H5* + Cl*": 1, "others": 1}, "formation_energy_eV": {"reaction": "Ti(solid) + 7 CH4(g) + 2 HCl(g) → Ti(C2H5)CpCl2* + 10 H2(g)", "rev-vdW-DF2": 2.55, "r²SCAN+rVV10": 3.11, "optB88-vdW": 2.28, "RPBE": 5.28, "range": "3.00 eV, 91% of their mean size (0.83 eV without RPBE)", "signs": "agree"}, "in_rev-vdW-DF2": {"bonded": "Ti to 4 Al and 1 Ti; C to 1 Al (×2); Cl to 1 Al (×2)", "bonds_to_the_slab_Å": {"Ti1–Ti(s)": [2.68], "Ti1–Al(s)": [2.74, 2.87, 2.87, 2.93], "C2–Al(s)": [2.17], "C13–Al(s)": [2.29], "Cl19–Al(s)": [2.39], "Cl20–Al(s)": [2.42]}, "own_bonds_Å": {"Ti1–C2": 2.41, "Ti1–H4": 2.1, "C2–C5": 1.53, "C9–C11": 1.38, "Ti1–C13": 2.66, "C11–C13": 1.46, "C13–C15": 1.46, "C9–C17": 1.43, "C15–C17": 1.4, "Ti1–Cl19": 2.44, "Ti1–Cl20": 2.42}, "bader_charge_e": -1.86, "bader_charges_e": {"Ti1": 1.09, "C2": -0.63, "C5": 0.01, "C9": -0.04, "C11": -0.09, "C13": -0.45, "C15": -0.17, "C17": -0.17, "Cl19": -0.77, "Cl20": -0.76}, "work_function_eV": {"clean": 4.27, "with_it": 4.17}, "d_band_centre_of_the_bonded_atoms_when_clean_eV": 1.13, "largest_move_of_a_slab_atom_Å": 0.2, "poses_and_their_eV_above_it_on_the_structures_mesh": [["Ti to 4 Al and 1 Ti; C to 1 Al (×2); Cl to 1 Al (×2)", 0.0], ["Ti to 2 Al and 1 Ti; C to 1 Al; Cl to 1 Al; Cl to 1 Al and 1 Ti", 0.25], ["Ti to 2 Al and 1 Ti; C to 1 Al; Cl to 1 Al and 1 Ti; Cl to 1 Al", 0.26], ["Ti to 2 Al and 2 Ti; C to 1 Al; Cl to 1 Al and 1 Ti (×2)", 0.38], ["Cl to 1 Al (×2)", 0.39], ["Ti to 1 Al; Cl to 1 Al (×2)", 0.46]], "structure_Å": "Ti1 0.00 0.00 1.48; C2 0.23 -2.23 2.35; H3 -0.67 -2.84 2.56; H4 0.08 -1.38 3.06; C5 1.49 -2.96 2.82; H6 1.52 -3.03 3.92; H7 1.51 -4.00 2.45; H8 2.41 -2.46 2.49; C9 -0.25 4.74 2.74; H10 0.17 5.73 2.89; C11 0.47 3.57 2.62; H12 1.55 3.45 2.70; C13 -0.46 2.47 2.37; H14 -0.31 1.55 2.97; C15 -1.79 3.06 2.41; H16 -2.72 2.50 2.40; C17 -1.64 4.44 2.62; H18 -2.46 5.15 2.75; Cl19 -2.24 -0.30 2.39; Cl20 2.17 0.45 2.45; Ti(s) 0.03 0.05 -1.21; Al(s) -2.36 -0.80 0.05; Al(s) 0.12 2.54 0.15; Al(s) -0.01 -2.43 0.20; Al(s) 2.41 0.92 0.09"}, "run_times": ["a search for a fragment's poses with the learned potential PET-MAD (132 atoms): 1,489 s on 16 vCPUs (AMD EPYC).", "relaxations with a learned potential, and not DFT (132 atoms): 13 s on one shared H100.", "rev-vdW-DF2 relaxation of a slab, 7 runs (112 to 132 atoms): 58 to 3,524 s each on 16 vCPUs (AMD EPYC, Intel Xeon).", "rev-vdW-DF2 single point on a slab, with a search for lower electronic states, 3 runs (112 to 132 atoms): 32 to 2,089 s each on 16 vCPUs (AMD EPYC, Intel Xeon).", "r²SCAN+rVV10 single point on a slab, with a search for lower electronic states, 2 runs (112 to 132 atoms): 96 to 189 s each on 16 vCPUs (AMD EPYC).", "optB88-vdW single point on a slab, with a search for lower electronic states, 2 runs (112 to 132 atoms): 53 to 84 s each on 16 vCPUs (AMD EPYC, Intel Xeon).", "RPBE single point on a slab, with a search for lower electronic states, 2 runs (112 to 132 atoms): 35 s each on 16 vCPUs (AMD EPYC).", "rev-vdW-DF2 force constants of an adsorbate by finite differences in the DFT code, 4 runs (132 atoms): 1,467 to 1,916 s each on 16 vCPUs (Intel Xeon)."]}